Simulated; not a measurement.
{"formula": "InGaAlSb3", "space_group": "Imm2", "property": "point defect", "of": {"defect": "Mg on In's site"}, "method": {"name": "HSE06 supercell at one k-point, with the atoms held where r²SCAN+rVV10 left them after a search in PBEsol, and corrected for its size", "program": "VASP 6.6.1, with our DFT code for the band gap and the permittivities, and pydefect 0.10.1 for the correction"}, "notes": ["Charges from +1 to −1 were calculated, in a supercell of 54 atoms whose images lie 13.3 Å apart. There, at one mean-value k-point, away from Γ, VASP relaxed eight defect structures with PBEsol, and then, with r²SCAN+rVV10, the best at each charge that the defect held. A relaxation stops, often at its first step in the second functional, once it is predicted to gain under 4 meV more in the first or 8 meV in the second, and that gain is counted. One that runs out of steps may have up to 50 meV left. The size correction (after Kumagai and Oba) uses a static permittivity of 14.6 to 14.9 by axis.", "Only the nearest neighbours are listed, so longer bonds may be left out.", "A shallow level's depth isn't the hybrid's own, since the model takes its mass and permittivity from the study in r²SCAN.", "The remaining notes are on the crystal's structure and ground state.", "Without spin–orbit coupling, a narrow gap in r²SCAN+rVV10 of a compound of Sb, Te, Hg or Tl can be too wide as well as too narrow.", "With spin–orbit coupling a gap in r²SCAN+rVV10 is usually too narrow, so it needn't be nearer the real one than the gap without."], "caution": "Some of these results are doubtful; see the notes after them.", "structure": {"cell": {"a": 4.417, "b": 4.424, "c": 18.834}, "sites": [["In", "2a", 0, 0, 0], ["Ga", "2a", 0, 0, 0.3305], ["Al", "2a", 0, 0, 0.6705], ["Sb", "2b", 0, 0.5, 0.2509], ["Sb", "2b", 0, 0.5, 0.5911], ["Sb", "2b", 0, 0.5, 0.9095]], "relaxed_in": "r²SCAN+rVV10", "starting_structure": "a calculated one from the Materials Project"}, "values": {"host_band_gap_eV": 0.95, "stable_charges": [0, -1], "transition_levels": [{"charges": "0/-1", "above_valence_band_eV": 0.02, "below_conduction_band_eV": 0.93, "kind": "shallow acceptor"}]}, "ground_state": {"method": "r²SCAN+rVV10", "program": "our DFT code", "energy_above_hull_meV_per_atom": 13, "magnetic_order": "none"}, "notes_on_the_results": {"notes": ["VASP then ran HSE06 on two of the defect's structures and on the perfect cell, with the atoms held. Those are the states that were stable in r²SCAN or might become so, and the hybrid hasn't tested any other charge. The valence-band top is the perfect cell's highest level, moved by r²SCAN's step from its k-point to the true top, and the gap of 0.9 eV is HSE06's by our DFT code. These values leave out spin–orbit coupling, which narrows the ground state's gap by 0.20 eV.", "As the Fermi level rises through the gap, the defect's charge goes from 0 to −1. (0/−1) is shallow: no deeper state of its hole was found, and a hydrogen-like model with a calculated band mass of 0.34 free-electron masses binds it by roughly 0.021 eV. No positive state was found to be stable in the gap.", "Counting from the valence-band top, the study from r²SCAN+rVV10's energies, in the same gap, has (0/−1) shallow, about 0.021 eV from the valence-band top by a hydrogen-like model.", "At a charge of −1, it has 4 Sb at 2.74 Å, where In had 4 Sb at 2.79 Å.", "In HSE06 some of the charge is in a band at a charge of 0, so that state is left out.", "These further numbers aren't settled. A state at a charge of 0 isn't counted, since some of the charge is in a band. If it is counted, then by HSE06's own states, at 0 and −1, (0/−1) lies 0.07 eV above the valence-band top. The energy of so spread a hole depends on the cell. At its one k-point, the perfect crystal's highest filled level lies 0.17 eV below the valence-band top, and the hole gains up to 0.08 eV by exchange with itself."], "on_the_method": {"known_error": "Only two deep acceptors' levels were checked, which were 0.06 and 0.13 eV deeper than measured."}}, "run_times": {"this_property": ["Our DFT code, r²SCAN single point, 2 runs (6 atoms): 11 s (48 k-points) and 31 s (200 k-points) on 4 vCPUs (AMD EPYC).", "Our DFT code, r²SCAN single point with band energies, 2 runs (6 atoms, 147 k-points): 13 s (bands at 4 k-points) and 29 s (bands at 110 k-points) on 4 vCPUs (AMD EPYC).", "Our DFT code, HSE06 single point with band energies (6 atoms, 72 k-points, bands at 2 k-points): 49 s on 16 vCPUs (AMD EPYC).", "Our DFT code, r²SCAN single point with band energies (6 atoms, 147 k-points, bands at 4 k-points): 10 s on 4 vCPUs (AMD EPYC).", "Our DFT code, r²SCAN DFPT Γ-point phonons, permittivity and Born charges with their ground state (6 atoms, 200 k-points, further k-points of its own for the field's response): 73 s on 16 vCPUs (AMD EPYC).", "pydefect, finite-size charge corrections, 8 runs: 2 to 3 s each on 4 vCPUs, summing to 17 s.", "Its runs, timed or not, include those on the perfect crystal, and the semilocal search for the defect's structures."]}}